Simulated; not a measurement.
{"formula": "Fe2VGe", "space_group": "Fm-3m", "property": "magnetic moments under pressure", "method": {"name": "r²SCAN, from cells of slightly less and more volume with the shape and atoms relaxed, at 0 K", "program": "dft", "known_error": "In our tests of r²SCAN on three strongly magnetic metals, the net moment's fall with pressure was within 12% of the measured one in two of them, but three times too small in YFe₂, and in 29 crystals whose d ln m/d ln V was 1 or more, another meta-GGA found no magnetic order in half, and typically differed by a factor of two in the rest."}, "notes": ["The remaining notes are on the crystal's structure and ground state.", "r²SCAN puts the magnetic metals Cr, Fe and Co too low in energy beside many of their compounds, so one that has been made can seem unstable, most of all where that element is among its competing phases.", "r²SCAN can give a metal moments that are too large, or that the real one lacks, and can choose the wrong order."], "caution": "The crystal's structure or ground state is in some doubt; see the notes after the results.", "structure": {"cell": {"a": 5.75}, "sites": [["Fe", "8c", 0.25, 0.25, 0.25], ["V", "4a", 0, 0, 0], ["Ge", "4b", 0.5, 0.5, 0.5]], "relaxed_in": "r²SCAN", "starting_structure": "a calculated one from the Open Quantum Materials Database"}, "values": {"log_moment_slope_with_log_volume": 2.36, "hydrostatic_bulk_modulus_GPa": 181}, "ground_state": {"method": "r²SCAN", "program": "dft", "energy_above_hull_meV_per_atom": 62, "magnetic_order": "antiferromagnetic"}, "notes_on_the_results": {"notes": ["With 2% less and more volume (steps of 0.02 in ln V), and the shape and atoms relaxed, in the same magnetic order, the pressure changes by +3.80 and −3.43 GPa, which is a bulk modulus of 181 GPa.", "The integral of the spin density's size, which is 1.02 μB per atom, changes by −4.75% when squeezed and by +4.69% when stretched, so d ln m/d ln V is 2.36.", "The remaining notes are on the crystal's structure and ground state.", "In its magnetic order, a distortion strains the crystal by up to 2.6%, which is averaged out in the structure that is given."]}, "run_times": {"this_property": ["r²SCAN relaxation in a fixed cell, 5 runs (8 atoms, 864 k-points, spin-polarised, 1 step): 10 to 18 s each on 16 vCPUs, summing to 67 s."]}}